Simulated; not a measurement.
{"formula": "AlSb", "space_group": "F-43m", "property": "phonon spectrum", "method": {"name": "harmonic phonons by finite displacements in r²SCAN+rVV10", "program": "The DFT code for the forces and phonopy 4.13 for the interpolation, with our own scripts for the force constants and sums", "known_error": "In our tests of r²SCAN on insulators without moments, the highest optical frequency at Γ, without any longitudinal shift, was typically 1.3% from the measured one (91 crystals) and the entropy at 298 K 1.2% (62), with nine in ten within about 6 and 4%, but one soft polar mode was 30% too low."}, "notes": ["The force constants are from frozen waves at 11 distinct wavevectors, on a superlattice that is at least 21 Å across.", "The LO–TO splitting is from Born charges and ε∞ found by perturbation theory with r²SCAN.", "The optical frequencies at Γ are without the shift of the longitudinal modes.", "The sums over the modes are given whether or not the crystal survives to each temperature, and leave out anharmonicity and thermal expansion.", "An instability between the calculated wavevectors could be missed, as could a weak one to a uniform strain.", "The Debye temperature is that of a Debye spectrum with the same mean frequency, and can lie far from the usual one, which rests on the sound waves.", "The dispersion's lines are in the reciprocal axes of the conventional cell, and run from Γ up to the wave that doubles the primitive cell. A point with * is interpolated, which is least sure for the lowest branches, and can make a real mode imaginary. At ζ = 0 the longitudinal modes have their shift for that direction.", "The values leave out spin–orbit coupling.", "The remaining notes are on the crystal's structure and ground state.", "The gap in r²SCAN+rVV10 is typically 20 to 30% too narrow, by our tests.", "With spin–orbit coupling a gap in r²SCAN+rVV10 is usually too narrow, so it needn't be nearer the real one than the gap without."], "values": {"has_imaginary_modes": false, "highest_frequency_cm-1": 346, "optical_frequencies_at_gamma_cm-1": [317, 317, 317], "highest_longitudinal_frequency_at_gamma_cm-1": 337, "frequencies_at_zone_boundary_cm-1": {"L": [52, 52, 153, 308, 308, 329], "X": [69, 69, 156, 292, 292, 346]}, "dispersion_cm-1": {"(ζ, 0, 0)": {"ζ = 0": [0, 0, 0, 317, 317, 337], "ζ = 1/4*": [39, 39, 59, 312, 312, 335], "ζ = 1/2": [61, 61, 111, 299, 299, 340], "ζ = 3/4*": [68, 68, 144, 293, 293, 341], "ζ = 1": [69, 69, 156, 292, 292, 346]}, "(ζ, ζ, 0)": {"ζ = 0": [0, 0, 0, 317, 317, 337], "ζ = 1/4": [40, 55, 84, 308, 311, 330], "ζ = 1/2": [64, 92, 129, 301, 301, 315], "ζ = 3/4": [70, 99, 145, 293, 294, 322], "ζ = 1": [69, 69, 156, 292, 292, 346]}, "(ζ, ζ, ζ)": {"ζ = 0": [0, 0, 0, 317, 317, 337], "ζ = 1/8*": [28, 28, 58, 315, 315, 332], "ζ = 1/4*": [45, 45, 108, 310, 310, 326], "ζ = 3/8*": [50, 50, 141, 308, 308, 327], "ζ = 1/2": [52, 52, 153, 308, 308, 329]}}, "density_of_states": {"bin_width_cm-1": 20, "percent_of_modes": [0, 1, 6, 16, 11, 2, 7, 7, 0, 0, 0, 0, 0, 0, 17, 24, 9, 0]}, "mean_frequency_cm-1": 200, "mean_frequency_by_element_cm-1": {"Al": 278, "Sb": 121}, "debye_temperature_of_the_mean_frequency_K": 383, "widest_gap_cm-1": 136, "branch_groups": [{"branches": 3, "range_cm-1": [0, 156], "kinetic_energy_percent": {"Sb": 87, "Al": 13}}, {"branches": 3, "range_cm-1": [292, 346], "kinetic_energy_percent": {"Al": 87, "Sb": 13}}], "zero_point_energy_meV_per_atom": 37.1, "vibrational_free_energy_meV_per_atom": {"50 K": 36, "100 K": 32, "200 K": 14, "298 K": -15, "600 K": -144, "1000 K": -375}, "vibrational_entropy_J_per_K_mol_atoms": {"50 K": 4.4, "100 K": 11.6, "200 K": 23.6, "298 K": 32.2, "600 K": 48.8, "1000 K": 61.3}, "isochoric_heat_capacity_J_per_K_mol_atoms": {"50 K": 7.5, "100 K": 13.7, "200 K": 20.4, "298 K": 22.7, "600 K": 24.3, "1000 K": 24.7}, "isochoric_specific_heat_at_298_K_J_per_g_K": 0.305, "mean_on_site_force_constant_N_per_m": {"Al": 133, "Sb": 148}, "rms_displacement_along_one_axis_at_298_K_Å": {"Al": 0.104, "Sb": 0.097}, "rms_displacement_along_one_axis_at_0_K_Å": {"Al": 0.054, "Sb": 0.039}}, "measured": ["The measured highest Raman-active phonon that isn't an LO mode is 322 cm⁻¹, by Raman scattering, on a film (Lin et al., Solid State Communications, 1998).", "A measured frequency includes anharmonicity, which a harmonic one leaves out, and a mode that the measurement doesn't see can lie higher.", "Measured: Debye temperature 292 K (zincblende, 300 K).", "Measured: Debye temperature 292 K.", "Measured: heat capacity 48.4 J/(mol K) (zincblende).", "Measured: heat capacity 10.92 cal/(mol K) (273.15 K).", "Measured: heat capacity 46.4 J/(mol K), or 23.2 J/(K·mol of atoms) (zincblende, 298.15 K).", "Measured: highest zone-centre phonon 319 cm⁻¹ (infrared reststrahlen reflectivity).", "Measured: standard entropy 65 J/(mol K), or 32.5 J/(K·mol of atoms) (zincblende, 298.15 K).", "Measured: standard entropy 64.9 J/(mol K), or 32.5 J/(K·mol of atoms) (cubic, 298 K).", "Measured: zone-centre LO phonon 339.6 cm⁻¹ (zincblende, 300 K, infrared reflection or Raman).", "Measured: zone-centre LO phonon 340 cm⁻¹ (300 K).", "Measured: zone-centre LO phonon 42 meV (infrared reflectivity)."], "structure": {"cell": {"a": 6.159}, "sites": [["Al", "4a", 0, 0, 0], ["Sb", "4c", 0.25, 0.25, 0.25]], "relaxed_in": "r²SCAN+rVV10", "starting_structure": "a measured one from the Crystallography Open Database"}, "ground_state": {"method": "r²SCAN+rVV10", "program": "dft", "energy_above_hull_meV_per_atom": 0, "magnetic_order": "none"}, "notes_on_the_results": {"notes": ["The zone's boundary is listed only where a wave doubles the cell. The softest mode there has 83% of its kinetic energy on Sb and 17% on Al, and moves the atoms mostly across the wavevector."]}, "run_times": {"this_property": ["r²SCAN+rVV10 single point, 6 runs: from 8 s (2 atoms, 8×8×8 k-mesh) to 94 s (4 atoms, 256 k-points) on 4 vCPUs (AMD EPYC), summing to 5.6 min.", "r²SCAN+rVV10 single point, 18 runs: from 22 s (8 atoms, 128 k-points) to 81 s (16 atoms, 64 k-points) on 16 vCPUs, summing to 16 min.", "r²SCAN DFPT permittivity and Born charges with their ground state (2 atoms, 6×6×6 k-mesh, 8×8×8 k-mesh for the field's response in a reduced basis): 19 s on 4 vCPUs (Intel Xeon).", "phonopy, phonon spectrum and thermal properties from given force constants (2 atoms): 3 s on 4 vCPUs (AMD EPYC).", "phonopy, phonon density of states from given force constants (2 atoms): 3 s on 4 vCPUs (AMD EPYC).", "phonopy, phonon dispersion from given force constants (2 atoms): 2 s on 4 vCPUs (AMD EPYC).", "Together these used 4.7 vCPU-hours."]}}